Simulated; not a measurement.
{"material": "monolayer WSi₂N₄ on Al(100)", "family": "contacts to monolayer semiconductors", "design": {"channel": "WSi2N4", "contact": "Al", "face": "(100)"}, "system": "monolayer WSi₂N₄ on Al(100)", "channel": "WSi₂N₄", "contact": "Al", "contact_structure": "fcc", "contact_face": "(100)", "method": "One unstrained sheet on a slab of the contact, relaxed in r²SCAN+rVV10 by our DFT code, with 0.1 eV of Gaussian smearing, from a structure that the learned potential PET-MAD had chosen and relaxed. The free sheet's HSE06 band edges, with spin–orbit shifts from r²SCAN in VASP, are placed by the electrostatic potential at the sheet's innermost atoms. The values are the cells' weighted mean.", "check_against_measurements": {"summary": "Against published spectra of 18 monolayers on clean conductors (such as those of Bruix et al.), hole barriers were 0.20 eV off (root mean square, and 0.64 at worst), and the change from one channel to another 0.13 eV off, while three monolayer transistors' electron barriers (Xing et al. and Liu et al.) were 0.16 to 0.63 eV under the calculated ones. The change from one contact to another is much less sure: in those spectra it was 0.23 eV off, no better than predicting no change (0.20), and in devices, mostly of thicker flakes that were calculated as one sheet, it was 0.34 eV off against 0.42, a gain that rests on one laboratory's series, with only 5 of 14 large calculated changes measured at half their size or more. One more measured contact gave no result, as its relaxation didn't settle. A later comparison, with one spectrum each of MoSSe, WSSe, PtTe₂, phosphorene, arsenene and PbI₂ (such as that of Sakano et al.), was worse: their hole barriers were 0.38 eV off (0.73 for phosphorene), and a change of channel 0.41 eV, against 0.73 for predicting none. Beyond those, only the dichalcogenides of Mo and W, PtSe₂, InSe and GaSe were compared. The other properties, the metallic compounds and most of the other contacts weren't.", "properties": {"electron barrier": {"bar": "missed, with an error of 0.23 eV in a change of contact in spectra, against 0.20 for predicting no change, though it met the bar in devices and, over all the spectra, for a change of channel", "least_change_taken_as_resolved": "0.45 eV"}, "hole barrier": {"bar": "missed, with an error of 0.23 eV in a change of contact in spectra, against 0.20 for predicting no change, though it met the bar in devices and, over all the spectra, for a change of channel", "least_change_taken_as_resolved": "0.45 eV"}}, "failed": {"a barrier's change between two contacts, against spectra": "an error in a change of 0.23 eV, against a bar of 0.40 and 0.20 for predicting no change, though it beat that against devices"}}, "limits": "This is an ideal, clean and static contact to an undoped sheet, unlike a metal that is evaporated straight onto one. The free sheet's edges are moved rigidly, which leaves out the contact's screening of the gap and the mixing of their states. Barriers read from transistors can be far lower. Only pure Fe, Co and Ni have spin, and no charge density wave is looked for, though a contact's free top layer can relax into one. The sheet can shift one thin slab's work function by up to about 0.3 eV.", "definitions": "The electron barrier is the sheet's conduction edge less the Fermi level, and the hole barrier the Fermi level less its valence edge. The spacing is between the two facing planes of atoms. The work of separation parts the two without letting either relax.", "free_sheet": {"structure": "MoSi₂N₄ type (α₁)", "lattice_A": [2.892, 2.892], "ionisation_energy_eV": 5.548, "electron_affinity_eV": 2.854}, "values": {"electron_barrier_eV": 1.248, "hole_barrier_eV": 1.446, "work_function_of_slab_underside_eV": 4.37, "vacuum_level_change_on_adding_sheet_eV": -0.263, "rigid_work_of_separation_J_per_m2": 0.292, "spacing_between_outer_planes_A": 3.649}, "cells": [{"contact_thickness": "5 planes", "contact_strains": [0.0253, -0.0313], "area_A2": 86.91, "weight": 0.5, "values": {"electron_barrier_eV": 1.295, "hole_barrier_eV": 1.399, "work_function_of_slab_underside_eV": 4.414, "vacuum_level_change_on_adding_sheet_eV": -0.262, "rigid_work_of_separation_J_per_m2": 0.289, "spacing_between_outer_planes_A": 3.661}, "largest_force_eV_per_A": 0.007, "structure_from_learned_potential": {"cell_A": [[-8.676, 0.0, 0.0], [2.892, -10.018, 0.0], [0.0, 0.0, 32.654]], "symbols": ["W", "N", "Si", "N", "N", "Si", "N", "W", "N", "Si", "N", "N", "Si", "N", "W", "N", "Si", "N", "N", "Si", "N", "W", "N", "Si", "N", "N", "Si", "N", "W", "N", "Si", "N", "N", "Si", "N", "W", "N", "Si", "N", "N", "Si", "N", "W", "N", "Si", "N", "N", "Si", "N", "W", "N", "Si", "N", "N", "Si", "N", "W", "N", "Si", "N", "N", "Si", "N", "W", "N", "Si", "N", "N", "Si", "N", "W", "N", "Si", "N", "N", "Si", "N", "W", "N", "Si", "N", "N", "Si", "N", "Al", "Al", "Al", "Al", "Al", "Al", "Al", "Al", "Al", "Al", "Al", "Al", "Al", "Al", "Al", "Al", "Al", "Al", "Al", "Al", "Al", "Al", "Al", "Al", "Al", "Al", "Al", "Al", "Al", "Al", "Al", "Al", "Al", "Al", "Al", "Al", "Al", "Al", "Al", "Al", "Al", "Al", "Al", "Al", "Al", "Al", "Al", "Al", "Al", "Al", "Al", "Al", "Al", "Al", "Al"], "positions_A": [[-4.648, -7.676, 22.15], [-4.648, -6.006, 23.419], [-4.648, -6.009, 25.146], [-3.202, -6.843, 25.654], [-4.648, -6.005, 20.878], [-4.645, -6.008, 19.154], [-3.199, -6.842, 18.657], [-6.093, -5.172, 22.15], [-6.094, -3.502, 23.418], [-6.094, -3.504, 25.144], [-4.648, -4.338, 25.652], [-6.092, -3.502, 20.877], [-6.093, -3.502, 19.155], [-4.646, -4.338, 18.644], [-7.539, -2.667, 22.148], [-7.54, -0.997, 23.418], [-7.541, -1.0, 25.144], [-6.094, -1.834, 25.652], [-7.54, -0.998, 20.876], [-7.54, -0.997, 19.152], [-6.094, -1.832, 18.648], [-1.756, -7.676, 22.15], [-1.757, -6.006, 23.42], [-1.757, -6.008, 25.146], [-0.31, -6.843, 25.654], [-1.755, -6.006, 20.88], [-1.753, -6.007, 19.157], [-0.307, -6.841, 18.658], [-3.202, -5.171, 22.149], [-3.202, -3.502, 23.418], [-3.203, -3.504, 25.144], [-1.756, -4.338, 25.653], [-3.202, -3.501, 20.875], [-3.2, -3.503, 19.151], [-1.753, -4.338, 18.652], [-4.648, -2.667, 22.148], [-4.649, -0.998, 23.418], [-4.649, -1.0, 25.144], [-3.202, -1.834, 25.652], [-4.647, -0.999, 20.876], [-4.648, -0.997, 19.151], [-3.202, -1.832, 18.638], [-6.094, -0.163, 22.148], [-6.095, 1.506, 23.419], [-6.095, 1.505, 25.146], [-4.648, 0.67, 25.653], [-6.094, 1.507, 20.88], [-6.092, 1.507, 19.158], [-4.646, 0.674, 18.655], [1.136, -7.676, 22.15], [1.136, -6.006, 23.42], [1.135, -6.009, 25.146], [2.582, -6.843, 25.654], [1.137, -6.005, 20.88], [1.138, -6.007, 19.157], [2.584, -6.841, 18.652], [-0.31, -5.171, 22.15], [-0.311, -3.501, 23.418], [-0.311, -3.504, 25.145], [1.136, -4.338, 25.653], [-0.309, -3.502, 20.878], [-0.309, -3.502, 19.155], [1.138, -4.337, 18.651], [-1.756, -2.667, 22.148], [-1.757, -0.998, 23.417], [-1.757, -1.0, 25.144], [-0.31, -1.834, 25.652], [-1.758, -0.998, 20.876], [-1.756, -0.998, 19.155], [-0.31, -1.833, 18.648], [-3.202, -0.163, 22.149], [-3.203, 1.506, 23.419], [-3.203, 1.505, 25.146], [-1.756, 0.67, 25.653], [-3.201, 1.507, 20.88], [-3.2, 1.507, 19.157], [-1.755, 0.672, 18.649], [-0.31, -0.163, 22.148], [-0.311, 1.506, 23.419], [-0.311, 1.505, 25.145], [1.136, 0.67, 25.653], [-0.311, 1.507, 20.878], [-0.308, 1.507, 19.154], [1.137, 0.673, 18.653], [1.031, -6.391, 15.173], [0.277, -9.121, 15.182], [0.042, 0.016, 15.183], [-0.776, -2.719, 15.177], [-1.59, -5.463, 15.174], [-2.366, -8.211, 15.174], [-3.395, -1.826, 15.244], [-4.214, -4.546, 15.213], [-4.994, -7.27, 15.188], [-6.025, -0.94, 15.194], [-6.85, -3.664, 15.177], [-5.915, -5.464, 13.144], [1.972, -8.196, 13.144], [-4.075, -9.107, 13.144], [-7.755, -1.821, 13.144], [0.131, -4.554, 13.144], [-0.657, -7.286, 13.144], [-1.709, -0.911, 13.144], [-2.498, -3.643, 13.144], [-3.286, -6.375, 13.144], [-4.338, 0.0, 13.144], [-5.126, -2.732, 13.144], [-4.206, -4.554, 11.097], [-4.995, -7.286, 11.097], [-2.366, -8.196, 11.097], [-6.047, -0.911, 11.097], [-6.835, -3.643, 11.097], [1.052, -6.375, 11.097], [0.0, 0.0, 11.097], [-0.789, -2.732, 11.097], [-1.577, -5.464, 11.097], [0.263, -9.107, 11.097], [-3.418, -1.821, 11.097], [-2.498, -3.643, 9.046], [-3.286, -6.375, 9.046], [-0.657, -7.286, 9.046], [-1.446, -10.018, 9.046], [-5.126, -2.732, 9.046], [-5.915, -5.464, 9.046], [-4.075, -9.107, 9.046], [-7.755, -1.821, 9.046], [0.131, -4.554, 9.046], [1.972, -8.196, 9.046], [-1.709, -0.911, 9.046], [-0.789, -2.732, 7.0], [-1.577, -5.464, 7.0], [1.052, -6.375, 7.0], [0.263, -9.107, 7.0], [-3.418, -1.821, 7.0], [-4.206, -4.554, 7.0], [-2.366, -8.196, 7.0], [-6.047, -0.911, 7.0], [-6.835, -3.643, 7.0], [-4.995, -7.286, 7.0], [0.0, 0.0, 7.0]]}, "structure_after_dft": {"cell_A": [[-8.676, 0.0, 0.0], [2.892, -10.018, 0.0], [0.0, 0.0, 32.654]], "symbols": ["W", "N", "Si", "N", "N", "Si", "N", "W", "N", "Si", "N", "N", "Si", "N", "W", "N", "Si", "N", "N", "Si", "N", "W", "N", "Si", "N", "N", "Si", "N", "W", "N", "Si", "N", "N", "Si", "N", "W", "N", "Si", "N", "N", "Si", "N", "W", "N", "Si", "N", "N", "Si", "N", "W", "N", "Si", "N", "N", "Si", "N", "W", "N", "Si", "N", "N", "Si", "N", "W", "N", "Si", "N", "N", "Si", "N", "W", "N", "Si", "N", "N", "Si", "N", "W", "N", "Si", "N", "N", "Si", "N", "Al", "Al", "Al", "Al", "Al", "Al", "Al", "Al", "Al", "Al", "Al", "Al", "Al", "Al", "Al", "Al", "Al", "Al", "Al", "Al", "Al", "Al", "Al", "Al", "Al", "Al", "Al", "Al", "Al", "Al", "Al", "Al", "Al", "Al", "Al", "Al", "Al", "Al", "Al", "Al", "Al", "Al", "Al", "Al", "Al", "Al", "Al", "Al", "Al", "Al", "Al", "Al", "Al", "Al", "Al"], "positions_A": [[-4.661, -7.69, 22.198], [-4.661, -6.02, 23.449], [-4.661, -6.02, 25.183], [-3.215, -6.855, 25.676], [-4.661, -6.02, 20.947], [-4.661, -6.021, 19.213], [-3.215, -6.855, 18.723], [-6.107, -5.185, 22.198], [-6.107, -3.516, 23.448], [-6.107, -3.516, 25.183], [-4.661, -4.351, 25.676], [-6.107, -3.516, 20.946], [-6.107, -3.516, 19.212], [-4.66, -4.351, 18.721], [-7.553, -2.681, 22.197], [-7.553, -1.012, 23.448], [-7.553, -1.012, 25.183], [-6.107, -1.846, 25.676], [-7.553, -1.012, 20.946], [-7.553, -1.011, 19.212], [-6.107, -1.846, 18.721], [-1.769, -7.69, 22.198], [-1.769, -6.02, 23.449], [-1.769, -6.02, 25.183], [-0.323, -6.855, 25.676], [-1.769, -6.02, 20.947], [-1.769, -6.021, 19.213], [-0.323, -6.855, 18.723], [-3.215, -5.185, 22.198], [-3.215, -3.516, 23.448], [-3.215, -3.516, 25.183], [-1.769, -4.351, 25.676], [-3.215, -3.516, 20.946], [-3.215, -3.516, 19.212], [-1.769, -4.351, 18.722], [-4.661, -2.681, 22.198], [-4.661, -1.011, 23.448], [-4.661, -1.011, 25.183], [-3.215, -1.846, 25.676], [-4.661, -1.012, 20.946], [-4.661, -1.011, 19.212], [-3.215, -1.846, 18.721], [-6.107, -0.177, 22.197], [-6.107, 1.493, 23.449], [-6.107, 1.493, 25.183], [-4.661, 0.658, 25.676], [-6.107, 1.493, 20.947], [-6.108, 1.493, 19.212], [-4.662, 0.658, 18.722], [1.122, -7.69, 22.198], [1.122, -6.02, 23.449], [1.122, -6.02, 25.183], [2.568, -6.855, 25.676], [1.123, -6.02, 20.947], [1.123, -6.02, 19.213], [2.569, -6.855, 18.722], [-0.323, -5.185, 22.198], [-0.323, -3.516, 23.448], [-0.323, -3.516, 25.183], [1.123, -4.351, 25.676], [-0.323, -3.516, 20.946], [-0.323, -3.516, 19.212], [1.123, -4.351, 18.722], [-1.769, -2.681, 22.197], [-1.769, -1.012, 23.448], [-1.769, -1.012, 25.183], [-0.323, -1.846, 25.676], [-1.769, -1.012, 20.946], [-1.769, -1.011, 19.212], [-0.324, -1.846, 18.721], [-3.215, -0.177, 22.198], [-3.215, 1.493, 23.449], [-3.215, 1.493, 25.183], [-1.769, 0.658, 25.676], [-3.215, 1.493, 20.947], [-3.216, 1.493, 19.212], [-1.77, 0.658, 18.722], [-0.323, -0.177, 22.197], [-0.324, 1.493, 23.448], [-0.323, 1.493, 25.183], [1.122, 0.658, 25.676], [-0.324, 1.493, 20.947], [-0.324, 1.493, 19.212], [1.122, 0.658, 18.722], [1.046, -6.379, 15.055], [0.267, -9.11, 15.061], [0.008, 0.004, 15.057], [-0.787, -2.725, 15.059], [-1.581, -5.458, 15.06], [-2.363, -8.197, 15.061], [-3.417, -1.822, 15.066], [-4.212, -4.552, 15.067], [-4.994, -7.283, 15.06], [-6.045, -0.916, 15.062], [-6.843, -3.648, 15.058], [-5.915, -5.464, 13.043], [1.972, -8.196, 13.043], [-4.075, -9.107, 13.043], [-7.755, -1.821, 13.043], [0.131, -4.554, 13.043], [-0.657, -7.286, 13.043], [-1.709, -0.911, 13.043], [-2.498, -3.643, 13.043], [-3.286, -6.375, 13.043], [-4.338, 0.0, 13.043], [-5.126, -2.732, 13.043], [-4.206, -4.554, 11.014], [-4.995, -7.286, 11.014], [-2.366, -8.196, 11.014], [-6.047, -0.911, 11.014], [-6.835, -3.643, 11.014], [1.052, -6.375, 11.014], [0.0, 0.0, 11.014], [-0.789, -2.732, 11.014], [-1.577, -5.464, 11.014], [0.263, -9.107, 11.014], [-3.418, -1.821, 11.014], [-2.498, -3.643, 8.985], [-3.286, -6.375, 8.985], [-0.657, -7.286, 8.985], [-1.446, -10.018, 8.985], [-5.126, -2.732, 8.985], [-5.915, -5.464, 8.985], [-4.075, -9.107, 8.985], [-7.755, -1.821, 8.985], [0.131, -4.554, 8.985], [1.972, -8.196, 8.985], [-1.709, -0.911, 8.985], [-0.789, -2.732, 6.97], [-1.577, -5.464, 6.97], [1.052, -6.375, 6.97], [0.263, -9.107, 6.97], [-3.418, -1.821, 6.97], [-4.206, -4.554, 6.97], [-2.366, -8.196, 6.97], [-6.047, -0.911, 6.97], [-6.835, -3.643, 6.97], [-4.995, -7.286, 6.97], [0.0, 0.0, 6.97]]}}, {"contact_thickness": "6 planes", "contact_strains": [0.0253, -0.0313], "area_A2": 86.91, "weight": 0.5, "values": {"electron_barrier_eV": 1.2, "hole_barrier_eV": 1.494, "work_function_of_slab_underside_eV": 4.325, "vacuum_level_change_on_adding_sheet_eV": -0.265, "rigid_work_of_separation_J_per_m2": 0.295, "spacing_between_outer_planes_A": 3.636}, "largest_force_eV_per_A": 0.007, "structure_from_learned_potential": {"cell_A": [[-8.676, 0.0, 0.0], [2.892, -10.018, 0.0], [0.0, 0.0, 34.637]], "symbols": ["W", "N", "Si", "N", "N", "Si", "N", "W", "N", "Si", "N", "N", "Si", "N", "W", "N", "Si", "N", "N", "Si", "N", "W", "N", "Si", "N", "N", "Si", "N", "W", "N", "Si", "N", "N", "Si", "N", "W", "N", "Si", "N", "N", "Si", "N", "W", "N", "Si", "N", "N", "Si", "N", "W", "N", "Si", "N", "N", "Si", "N", "W", "N", "Si", "N", "N", "Si", "N", "W", "N", "Si", "N", "N", "Si", "N", "W", "N", "Si", "N", "N", "Si", "N", "W", "N", "Si", "N", "N", "Si", "N", "Al", "Al", "Al", "Al", "Al", "Al", "Al", "Al", "Al", "Al", "Al", "Al", "Al", "Al", "Al", "Al", "Al", "Al", "Al", "Al", "Al", "Al", "Al", "Al", "Al", "Al", "Al", "Al", "Al", "Al", "Al", "Al", "Al", "Al", "Al", "Al", "Al", "Al", "Al", "Al", "Al", "Al", "Al", "Al", "Al", "Al", "Al", "Al", "Al", "Al", "Al", "Al", "Al", "Al", "Al", "Al", "Al", "Al", "Al", "Al", "Al", "Al", "Al", "Al", "Al", "Al"], "positions_A": [[-9.082, -10.212, 24.131], [-9.083, -8.543, 25.402], [-9.083, -8.544, 27.128], [-7.637, -9.379, 27.636], [-9.081, -8.542, 22.862], [-9.08, -8.542, 21.139], [-7.635, -9.377, 20.631], [-10.528, -7.707, 24.133], [-10.529, -6.038, 25.402], [-10.529, -6.04, 27.128], [-9.082, -6.874, 27.636], [-10.527, -6.037, 22.863], [-10.525, -6.038, 21.139], [-9.079, -6.872, 20.64], [-11.974, -5.203, 24.131], [-11.975, -3.533, 25.401], [-11.975, -3.535, 27.127], [-10.528, -4.37, 27.636], [-11.974, -3.532, 22.858], [-11.972, -3.534, 21.134], [-10.525, -4.369, 20.635], [-6.19, -10.212, 24.131], [-6.191, -8.543, 25.401], [-6.191, -8.544, 27.128], [-4.745, -9.379, 27.636], [-6.191, -8.542, 22.86], [-6.187, -8.542, 21.137], [-4.742, -9.376, 20.634], [-7.636, -7.707, 24.132], [-7.637, -6.038, 25.402], [-7.637, -6.04, 27.128], [-6.191, -6.874, 27.636], [-7.635, -6.037, 22.862], [-7.634, -6.038, 21.139], [-6.188, -6.873, 20.634], [-9.082, -5.203, 24.133], [-9.083, -3.533, 25.401], [-9.083, -3.535, 27.128], [-7.637, -4.37, 27.636], [-9.081, -3.533, 22.862], [-9.08, -3.533, 21.139], [-7.634, -4.368, 20.635], [-10.528, -2.699, 24.131], [-10.529, -1.029, 25.4], [-10.529, -1.031, 27.127], [-9.082, -1.865, 27.635], [-10.529, -1.03, 22.859], [-10.527, -1.029, 21.138], [-9.082, -1.864, 20.631], [-3.298, -10.212, 24.131], [-3.299, -8.542, 25.402], [-3.299, -8.544, 27.128], [-1.853, -9.379, 27.636], [-3.298, -8.542, 22.863], [-3.296, -8.542, 21.14], [-1.851, -9.375, 20.636], [-4.744, -7.707, 24.132], [-4.745, -6.038, 25.402], [-4.745, -6.04, 27.128], [-3.299, -6.874, 27.637], [-4.744, -6.036, 22.86], [-4.741, -6.038, 21.136], [-3.295, -6.873, 20.639], [-6.19, -5.203, 24.132], [-6.191, -3.533, 25.401], [-6.191, -3.535, 27.128], [-4.745, -4.37, 27.636], [-6.189, -3.533, 22.861], [-6.189, -3.533, 21.138], [-4.742, -4.369, 20.628], [-7.636, -2.698, 24.132], [-7.637, -1.029, 25.401], [-7.637, -1.031, 27.127], [-6.191, -1.865, 27.635], [-7.636, -1.03, 22.859], [-7.635, -1.028, 21.136], [-6.189, -1.863, 20.631], [-4.744, -2.698, 24.131], [-4.745, -1.029, 25.401], [-4.745, -1.031, 27.127], [-3.299, -1.865, 27.635], [-4.743, -1.03, 22.858], [-4.743, -1.028, 21.134], [-3.297, -1.863, 20.622], [1.035, -6.388, 17.163], [0.276, -9.121, 17.178], [0.037, 0.015, 17.176], [-0.782, -2.719, 17.171], [-1.589, -5.463, 17.167], [-2.362, -8.21, 17.169], [-3.404, -1.829, 17.236], [-4.217, -4.55, 17.202], [-4.992, -7.273, 17.176], [-6.029, -0.934, 17.182], [-6.851, -3.659, 17.165], [-5.915, -5.464, 15.137], [1.972, -8.196, 15.137], [-4.075, -9.107, 15.137], [-7.755, -1.821, 15.137], [0.131, -4.554, 15.137], [-0.657, -7.286, 15.137], [-1.709, -0.911, 15.137], [-2.498, -3.643, 15.137], [-3.286, -6.375, 15.137], [-4.338, 0.0, 15.137], [-5.126, -2.732, 15.137], [-4.206, -4.554, 13.112], [-4.995, -7.286, 13.112], [-2.366, -8.196, 13.112], [-6.047, -0.911, 13.112], [-6.835, -3.643, 13.112], [1.052, -6.375, 13.112], [0.0, 0.0, 13.112], [-0.789, -2.732, 13.112], [-1.577, -5.464, 13.112], [0.263, -9.107, 13.112], [-3.418, -1.821, 13.112], [-2.498, -3.643, 11.072], [-3.286, -6.375, 11.072], [-0.657, -7.286, 11.072], [-1.446, -10.018, 11.072], [-5.126, -2.732, 11.072], [-5.915, -5.464, 11.072], [-4.075, -9.107, 11.072], [-7.755, -1.821, 11.072], [0.131, -4.554, 11.072], [1.972, -8.196, 11.072], [-1.709, -0.911, 11.072], [-0.789, -2.732, 9.043], [-1.577, -5.464, 9.043], [1.052, -6.375, 9.043], [0.263, -9.107, 9.043], [-3.418, -1.821, 9.043], [-4.206, -4.554, 9.043], [-2.366, -8.196, 9.043], [-6.047, -0.911, 9.043], [-6.835, -3.643, 9.043], [-4.995, -7.286, 9.043], [0.0, 0.0, 9.043], [-7.755, -1.821, 7.0], [0.131, -4.554, 7.0], [-5.915, -5.464, 7.0], [1.972, -8.196, 7.0], [-1.709, -0.911, 7.0], [-2.498, -3.643, 7.0], [-0.657, -7.286, 7.0], [-1.446, -10.018, 7.0], [-5.126, -2.732, 7.0], [-3.286, -6.375, 7.0], [-4.075, -9.107, 7.0]]}, "structure_after_dft": {"cell_A": [[-8.676, 0.0, 0.0], [2.892, -10.018, 0.0], [0.0, 0.0, 34.637]], "symbols": ["W", "N", "Si", "N", "N", "Si", "N", "W", "N", "Si", "N", "N", "Si", "N", "W", "N", "Si", "N", "N", "Si", "N", "W", "N", "Si", "N", "N", "Si", "N", "W", "N", "Si", "N", "N", "Si", "N", "W", "N", "Si", "N", "N", "Si", "N", "W", "N", "Si", "N", "N", "Si", "N", "W", "N", "Si", "N", "N", "Si", "N", "W", "N", "Si", "N", "N", "Si", "N", "W", "N", "Si", "N", "N", "Si", "N", "W", "N", "Si", "N", "N", "Si", "N", "W", "N", "Si", "N", "N", "Si", "N", "Al", "Al", "Al", "Al", "Al", "Al", "Al", "Al", "Al", "Al", "Al", "Al", "Al", "Al", "Al", "Al", "Al", "Al", "Al", "Al", "Al", "Al", "Al", "Al", "Al", "Al", "Al", "Al", "Al", "Al", "Al", "Al", "Al", "Al", "Al", "Al", "Al", "Al", "Al", "Al", "Al", "Al", "Al", "Al", "Al", "Al", "Al", "Al", "Al", "Al", "Al", "Al", "Al", "Al", "Al", "Al", "Al", "Al", "Al", "Al", "Al", "Al", "Al", "Al", "Al", "Al"], "positions_A": [[-9.091, -10.225, 24.175], [-9.091, -8.555, 25.426], [-9.091, -8.555, 27.16], [-7.645, -9.39, 27.653], [-9.091, -8.555, 22.924], [-9.092, -8.555, 21.19], [-7.646, -9.39, 20.7], [-10.537, -7.72, 24.175], [-10.537, -6.05, 25.426], [-10.537, -6.05, 27.16], [-9.091, -6.885, 27.653], [-10.537, -6.051, 22.924], [-10.537, -6.051, 21.19], [-9.091, -6.885, 20.701], [-11.983, -5.216, 24.175], [-11.983, -3.546, 25.426], [-11.983, -3.546, 27.16], [-10.537, -4.381, 27.653], [-11.983, -3.546, 22.924], [-11.983, -3.546, 21.19], [-10.537, -4.381, 20.7], [-6.2, -10.225, 24.175], [-6.2, -8.555, 25.426], [-6.2, -8.555, 27.16], [-4.754, -9.39, 27.653], [-6.2, -8.555, 22.924], [-6.2, -8.555, 21.19], [-4.754, -9.39, 20.7], [-7.646, -7.72, 24.175], [-7.645, -6.05, 25.426], [-7.645, -6.05, 27.16], [-6.2, -6.885, 27.653], [-7.645, -6.05, 22.924], [-7.646, -6.051, 21.19], [-6.199, -6.885, 20.7], [-9.091, -5.216, 24.175], [-9.091, -3.546, 25.426], [-9.091, -3.546, 27.16], [-7.645, -4.381, 27.653], [-9.091, -3.546, 22.924], [-9.091, -3.547, 21.19], [-7.645, -4.381, 20.7], [-10.537, -2.711, 24.175], [-10.537, -1.042, 25.426], [-10.537, -1.042, 27.16], [-9.091, -1.876, 27.653], [-10.538, -1.042, 22.924], [-10.537, -1.042, 21.19], [-9.092, -1.877, 20.699], [-3.308, -10.225, 24.175], [-3.308, -8.555, 25.426], [-3.308, -8.555, 27.16], [-1.862, -9.39, 27.653], [-3.308, -8.555, 22.924], [-3.308, -8.555, 21.19], [-1.862, -9.39, 20.7], [-4.754, -7.72, 24.175], [-4.754, -6.05, 25.426], [-4.754, -6.05, 27.16], [-3.308, -6.885, 27.653], [-4.754, -6.05, 22.924], [-4.753, -6.051, 21.19], [-3.308, -6.886, 20.701], [-6.2, -5.216, 24.175], [-6.199, -3.546, 25.426], [-6.2, -3.546, 27.16], [-4.754, -4.381, 27.653], [-6.199, -3.546, 22.924], [-6.199, -3.546, 21.19], [-4.753, -4.381, 20.699], [-7.645, -2.711, 24.175], [-7.646, -1.042, 25.426], [-7.645, -1.042, 27.16], [-6.2, -1.876, 27.653], [-7.646, -1.042, 22.924], [-7.646, -1.042, 21.19], [-6.199, -1.876, 20.7], [-4.754, -2.711, 24.175], [-4.754, -1.042, 25.426], [-4.754, -1.042, 27.16], [-3.308, -1.876, 27.653], [-4.753, -1.042, 22.924], [-4.754, -1.041, 21.19], [-3.308, -1.877, 20.699], [1.046, -6.381, 17.058], [0.268, -9.113, 17.066], [0.01, 0.006, 17.06], [-0.789, -2.723, 17.062], [-1.581, -5.457, 17.063], [-2.361, -8.197, 17.064], [-3.418, -1.824, 17.072], [-4.214, -4.552, 17.071], [-4.992, -7.282, 17.062], [-6.044, -0.916, 17.064], [-6.845, -3.649, 17.06], [-5.915, -5.464, 15.018], [1.972, -8.196, 15.018], [-4.075, -9.107, 15.018], [-7.755, -1.821, 15.018], [0.131, -4.554, 15.018], [-0.657, -7.286, 15.018], [-1.709, -0.911, 15.018], [-2.498, -3.643, 15.018], [-3.286, -6.375, 15.018], [-4.338, 0.0, 15.018], [-5.126, -2.732, 15.018], [-4.206, -4.554, 13.016], [-4.995, -7.286, 13.016], [-2.366, -8.196, 13.016], [-6.047, -0.911, 13.016], [-6.835, -3.643, 13.016], [1.052, -6.375, 13.016], [0.0, 0.0, 13.016], [-0.789, -2.732, 13.016], [-1.577, -5.464, 13.016], [0.263, -9.107, 13.016], [-3.418, -1.821, 13.016], [-2.498, -3.643, 10.977], [-3.286, -6.375, 10.977], [-0.657, -7.286, 10.977], [-1.446, -10.018, 10.977], [-5.126, -2.732, 10.977], [-5.915, -5.464, 10.977], [-4.075, -9.107, 10.977], [-7.755, -1.821, 10.977], [0.131, -4.554, 10.977], [1.972, -8.196, 10.977], [-1.709, -0.911, 10.977], [-0.789, -2.732, 8.975], [-1.577, -5.464, 8.975], [1.052, -6.375, 8.975], [0.263, -9.107, 8.975], [-3.418, -1.821, 8.975], [-4.206, -4.554, 8.975], [-2.366, -8.196, 8.975], [-6.047, -0.911, 8.975], [-6.835, -3.643, 8.975], [-4.995, -7.286, 8.975], [0.0, 0.0, 8.975], [-7.755, -1.821, 6.932], [0.131, -4.554, 6.932], [-5.915, -5.464, 6.932], [1.972, -8.196, 6.932], [-1.709, -0.911, 6.932], [-2.498, -3.643, 6.932], [-0.657, -7.286, 6.932], [-1.446, -10.018, 6.932], [-5.126, -2.732, 6.932], [-3.286, -6.375, 6.932], [-4.075, -9.107, 6.932]]}}], "run_times": ["starting structure from the learned potential PET-MAD, 2 runs (139 to 150 atoms): 87 to 91 s each on 16 vCPUs (AMD EPYC, Intel Xeon).", "r²SCAN+rVV10 relaxation in our DFT code, 2 runs (139 to 150 atoms): 328 to 353 s each on 60 vCPUs (AMD EPYC).", "r²SCAN+rVV10 single point in our DFT code, 2 runs (139 to 150 atoms): 115 to 155 s each on 60 vCPUs (AMD EPYC).", "r²SCAN+rVV10 single points on the whole and its two parts in our DFT code, 2 runs (139 to 150 atoms): 96 to 100 s each on 60 vCPUs (AMD EPYC)."]}